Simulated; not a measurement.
{"formula": "Sc2Se", "space_group": "P6_3/mmc", "property": "plasma frequency and Fermi velocity", "method": {"name": "r²SCAN", "program": "The DFT code and BoltzTraP2 26.3.1", "known_error": "In our tests on 28 metals, its plasma frequencies missed the measured ones by 13% in the median and were mostly too high, most of all in the magnets Fe and FeSn, at 1.7 and 2.6 times the measured."}, "notes": ["BoltzTraP2 interpolated the bands from 1944 irreducible k-points. The sums over the Fermi surface are at 300 K, without spin–orbit coupling. The plasma frequency is Drude's, unscreened. All electrons are taken to have one mean free path λ, which isn't calculated. Correlations that make electrons heavier are left out.", "These are the figures of the magnetic order that is given, and can change much with that order.", "The remaining notes are on the crystal's structure and ground state.", "r²SCAN can give a metal moments that are too large, or that the real one lacks, and can choose the wrong order."], "caution": "The crystal's structure or ground state is in some doubt; see the notes after the results.", "structure": {"cell": {"a": 3.568, "c": 12.298}, "sites": [["Sc", "4f", "1/3", "2/3", 0.1029], ["Se", "2b", 0, 0, 0.25]], "relaxed_in": "r²SCAN", "starting_structure": "a calculated one from the Alexandria database"}, "values": {"plasma_frequency_eV": 2.25, "rms_fermi_velocity_1e5_m_per_s": 2.43, "resistivity_times_mean_free_path_1e-16_ohm_m2": 25.8, "lowest_plasma_frequency_eV": 2.12, "highest_plasma_frequency_eV": 2.31, "resistivity_times_mean_free_path_along_best_axis_1e-16_ohm_m2": 22.8, "resistivity_times_mean_free_path_along_worst_axis_1e-16_ohm_m2": 35.3, "spin_polarisation_of_current_percent": -12}, "ground_state": {"method": "r²SCAN", "program": "dft", "energy_above_hull_meV_per_atom": 68, "magnetic_order": "ferromagnetic"}, "notes_on_the_results": {"notes": ["The plasma frequency is 2.31 eV in the ab plane and 2.12 along c, with a root mean square of 2.25.", "The resistivity times λ is 22.8 × 10⁻¹⁶ Ω m² in the ab plane and 35.3 along c, with a harmonic mean of 25.8.", "The mean plasma frequency is 1.49 eV for the majority spin and 1.69 eV for the minority spin, which add in squares. In these sums the two spins have 0.15 and 0.59 states per eV and atom, with root-mean-square velocities of 3.55 and 2.04 × 10⁵ m/s. With one relaxation time, the current's spin polarisation is 12%, in favour of the minority spin.", "The remaining notes are on the crystal's structure and ground state.", "Another structure of this formula, one built by analogy with a form of Sc₂Te, in space group Pnma, lies 42 meV per atom below the crystal."]}, "run_times": {"this_property": ["r²SCAN single point with band energies (6 atoms, 784 k-points, bands at 63 k-points, spin-polarised): 35 s on 4 vCPUs (Intel Xeon).", "r²SCAN single point with band energies, 9 runs (6 atoms, 784 k-points, spin-polarised): from 13 s (bands at 148 k-points) to 46 s (bands at 762 k-points) on 16 vCPUs, summing to 3.5 min.", "BoltzTraP2, band interpolation and Boltzmann transport, 5 runs (6 atoms): from 3 s (9 bands, 148 irreducible k-points) to 31 s (9 bands, 1,944 irreducible k-points) on 4 vCPUs (AMD EPYC), summing to 52 s.", "Together these used 62 vCPU-minutes."]}}